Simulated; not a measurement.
{"formula": "CaMgNiH4", "space_group": "P2_13", "property": "Seebeck coefficient against doping and temperature", "of": {"carriers": "electrons"}, "method": {"name": "Boltzmann equation at a constant relaxation time, on HSE06's bands with spin–orbit coupling, as our own script fitted them to its levels and r²SCAN's", "program": "The DFT code and BoltzTraP2 26.3.1", "known_error": "In our only tests with gaps over 1 eV in r²SCAN, on three oxides and TiCoSb, whose gaps reach 2.2 eV, it fell short of all 14 measured coefficients, typically by a third."}, "notes": ["BoltzTraP2 interpolated the bands from 139 k-points that symmetry leaves distinct, and misses further points near the edges by about 2 meV.", "Each mass is that of one parabolic band with as many electrons and the same conductivity or Seebeck coefficient.", "While one sign of carrier conducts, the coefficient depends on how the relaxation time changes with energy, and not on its length. The second set of values has scattering in proportion to the density of states, which in doped crystals missed measurements by more, nearly always falling short, and sometimes had the wrong sign.", "Doping only moves the Fermi level in the static crystal's bands, which is crude at 10²¹ per cm³. Phonon drag and polarons are left out, and whether the crystal can be so doped or so heated isn't calculated.", "The remaining notes are on the crystal's structure and ground state.", "The gap in r²SCAN is typically 20 to 30% too narrow, by our tests."], "caution": "Some of these results are doubtful; see the notes after them.", "values": {"net_doping_per_cm3": [1e+18, 1e+19, 1e+20, 1e+21], "seebeck_coefficient_microvolt_per_K": {"300 K": [-699, -501, -304, -122], "600 K": [-779, -581, -383, -192], "900 K": [-818, -620, -422, -226]}, "seebeck_coefficient_with_scattering_by_density_of_states_microvolt_per_K": {"300 K": [-658, -460, -264, -90], "600 K": [-745, -547, -350, -164], "900 K": [-796, -597, -400, -208]}, "conductivity_over_relaxation_time_1e18_per_ohm_m_s": {"300 K": [0.017, 0.17, 1.6, 14], "600 K": [0.013, 0.13, 1.3, 12], "900 K": [0.011, 0.11, 1.1, 11]}, "fermi_level_above_the_conduction_band_bottom_eV": {"300 K": [-0.16, -0.1, -0.03, 0.05], "600 K": [-0.36, -0.24, -0.12, 0.01], "900 K": [-0.59, -0.41, -0.23, -0.03]}, "conductivity_mass_in_electron_masses": {"300 K": [1.7, 1.7, 1.7, 2.0], "600 K": [2.1, 2.1, 2.2, 2.3], "900 K": [2.5, 2.5, 2.5, 2.6]}, "seebeck_mass_in_electron_masses": {"300 K": [4.9, 4.9, 4.9, 4.6], "600 K": [4.6, 4.6, 4.6, 4.5], "900 K": [4.1, 4.1, 4.1, 4.0]}, "highest_power_factor_over_relaxation_time_1e10_W_per_m_K2_s": {"300 K": 23, "600 K": 44, "900 K": 54}, "doping_at_that_power_factor_per_cm3": {"300 K": 5e+20, "600 K": 1e+21, "900 K": 1e+21}, "seebeck_coefficient_at_that_power_factor_microvolt_per_K": {"300 K": -166, "600 K": -192, "900 K": -226}, "gap_of_these_bands_eV": 2.85}, "structure": {"cell": {"a": 6.697}, "sites": [["Ca", "4a", 0.3212, 0.3212, 0.3212], ["Mg", "4a", 0.6643, 0.6643, 0.6643], ["Ni", "4a", 0.0461, 0.0461, 0.0461], ["H", "4a", 0.9103, 0.9103, 0.9103], ["H", "12b", 0.0483, 0.561, 0.2407]], "relaxed_in": "r²SCAN", "starting_structure": "a calculated one from the Materials Project"}, "ground_state": {"method": "r²SCAN", "program": "dft", "energy_above_hull_meV_per_atom": 0, "magnetic_order": "none"}, "notes_on_the_results": {"notes": ["The bands are r²SCAN's, corrected by a fit to HSE06's own levels at 34 k-points. Near the edges the fit misses a point that is left out of it by about 4 meV, on average.", "The bands have a gap of 2.85 eV, against a gap of 2.16 eV in r²SCAN with spin–orbit coupling.", "Within 0.3 eV of their bottom, the conduction bands have minima at a point near k = (0.3, 0.07, 0) (6 valleys) and at Γ (one valley, shared by 2 bands, 0.07 eV higher). Here k is in the reciprocal axes of the conventional cell. Valleys with a barrier of under 15 meV between them count as one.", "The highest power factor is sought among the dopings of 10¹⁷ to 10²¹ per cm³ that give the coefficient the carriers' own sign, and leave the Fermi level within 0.5 eV of the gap. At 600 and 900 K it is still rising at one of those limits."]}, "run_times": {"this_property": ["r²SCAN+SOC single point with band energies, 7 runs (28 atoms, 32 k-points): from 16 s (bands at 4 k-points) to 1.8 min (bands at 45 k-points) on 16 vCPUs (Intel Xeon), summing to 5.4 min.", "Gaussian-process model of a hybrid's correction to the bands, 3 runs: 1 s each on 4 vCPUs (AMD EPYC), summing to 3 s.", "HSE06+SOC single point with band energies, 5 runs (28 atoms, 3×3×3 k-mesh, bands at 6 k-points, light settings): 2.6 to 3.1 min each on 32 vCPUs (Intel Xeon), summing to 14 min.", "BoltzTraP2, band interpolation and Boltzmann transport (28 atoms, 36 bands, 139 irreducible k-points): 4 s on 4 vCPUs (AMD EPYC).", "BoltzTraP2, band interpolation and search for valleys (28 atoms, 36 bands, 139 irreducible k-points): 2 s on 4 vCPUs (AMD EPYC).", "Together these used 8.9 vCPU-hours."]}}